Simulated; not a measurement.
{"formula": "ThGaAl", "space_group": "P-6m2", "property": "electric field gradients and quadrupole couplings", "method": {"name": "r²SCAN", "program": "dft", "known_error": "In our tests on 74 crystals, 83 quadrupole couplings of various elements lay typically 10% from the measured ones, and within 25% four times in five, though small ones can be far off."}, "notes": ["The gradients are for atoms at rest. Vzz is the tensor's principal value of largest size. A coupling is the size of eQVzz/h, for the isotope's tabulated quadrupole moment Q (Stone, IAEA, INDC(NDS)-0833, 2021).", "Spin–orbit coupling is left out, which can move the gradients at and beside Th. In our tests it moved some heavy elements' by next to nothing, and Bi's in Bi₂Se₃ by over half.", "We haven't compared a gradient at Th with measurement, so the known error doesn't cover it."], "caution": "Some of these results are doubtful; see the notes after them.", "values": {"sites": {"Th": {"Vzz_1e21_V_per_m2": 6.14, "asymmetry": 0.0, "isotope": "229Th", "quadrupole_coupling_size_MHz": 462, "highest_NQR_line_MHz": 139}, "Ga": {"Vzz_1e21_V_per_m2": -0.51, "asymmetry": 0.0, "isotope": "69Ga", "quadrupole_coupling_size_MHz": 2.1, "highest_NQR_line_MHz": 1.05}, "Al": {"Vzz_1e21_V_per_m2": -0.37, "asymmetry": 0.0, "Vzz_axis": "along c", "isotope": "27Al", "quadrupole_coupling_size_MHz": 1.32, "highest_NQR_line_MHz": 0.396}}}, "structure": {"cell": {"a": 4.291, "c": 4.272}, "sites": [["Th", "1a", 0, 0, 0], ["Ga", "1d", "1/3", "2/3", 0.5], ["Al", "1f", "2/3", "1/3", 0.5]], "relaxed_in": "r²SCAN", "starting_structure": "a calculated one from the Alexandria database"}, "ground_state": {"method": "r²SCAN", "program": "dft", "energy_above_hull_meV_per_atom": 0, "magnetic_order": "none"}, "notes_on_the_results": {"notes": ["By Löwdin's projections, Al's p orbital along the axis of Vzz holds 0.82 electrons, and the two across it 0.70 each on average. These counts move charge from anions to cations, so they compare only between sites with like neighbours, and to about 0.03 electron. In our tests an imbalance of under 0.2 electron followed the gradient poorly.", "At Th and Ga, a coarser mesh of k-points may change the gradient by up to a quarter, or by 0.04 × 10²¹ V/m² where it is small."]}, "run_times": {"this_property": ["r²SCAN single point with electric field gradients (3 atoms, 26×26×26 k-mesh): 12 s on 16 vCPUs (Intel Xeon).", "r²SCAN single point with electric field gradients (3 atoms, 19×19×19 k-mesh): 22 s on 4 vCPUs (Intel Xeon).", "r²SCAN single point (3 atoms, 16×16×16 k-mesh): 10 s on 4 vCPUs (AMD EPYC).", "Together these used 5.3 vCPU-minutes."]}}